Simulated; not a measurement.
{"formula": "CsBa2YBr8", "space_group": "P2/m", "property": "spin–orbit splittings at the band edges", "method": {"name": "r²SCAN with spin–orbit coupling", "program": "dft", "known_error": "In our tests on 11 semiconductors with no atom heavier than tellurium, r²SCAN's split-off energies were typically 5% under the measured ones (in Carrier and Wei, arXiv:cond-mat/0403409), while its gaps are usually too narrow, and its spin splittings have had only one test against measurement (Sakano et al., arXiv:1205.3005)."}, "notes": ["The bands, and so the gap, were made self-consistent with spin–orbit coupling, with no atom moved.", "The crystal has an inversion, which with time reversal keeps every level twofold, so no band's spins are split.", "Coordinates of k are in the reciprocal axes of the conventional cell.", "The remaining notes are on the crystal's structure and ground state.", "The gap of a halide in r²SCAN+rVV10 is typically 25 to 35% too narrow, by our tests."], "caution": "The crystal's structure or ground state is in some doubt; see the notes after the results.", "structure": {"cell": {"a": 7.554, "b": 10.32, "c": 6.026, "beta": 106.23}, "sites": [["Cs", "1a", 0, 0, 0], ["Ba", "2l", 0.5, 0.2501, 0.5], ["Y", "1b", 0, 0.5, 0], ["Br", "2m", 0.2779, 0, 0.5846], ["Br", "2n", 0.2238, 0.5, 0.456], ["Br", "4o", 0.2415, 0.2982, 0.9562]], "relaxed_in": "r²SCAN+rVV10", "starting_structure": "a calculated one from the Alexandria database"}, "values": {"r²SCAN_gap_without_the_coupling_eV": 4.06, "r²SCAN_gap_with_the_coupling_eV": 4.01, "valence_top_at": "Γ", "conduction_bottom_at": "zone-boundary point k = (0.5, 0, −0.5)", "valence_spin_splitting_meV": 0, "valence_spin_splitting_coefficient_α_eV_Å": 0, "conduction_spin_splitting_meV": 0, "conduction_spin_splitting_coefficient_α_eV_Å": 0}, "ground_state": {"method": "r²SCAN+rVV10", "program": "dft", "energy_above_hull_meV_per_atom": 93, "magnetic_order": "none"}, "notes_on_the_results": {"notes": ["Without the coupling, neither edge is a threefold level that lies clear of the other bands, so no split-off energy is given.", "The remaining notes are on the crystal's structure and ground state.", "The crystal's relaxation moved far from the starting structure."]}, "run_times": {"this_property": ["r²SCAN single point, 2 runs (12 atoms): 17 s (24 k-points) and 19 s (80 k-points) on 4 vCPUs (Intel Xeon).", "r²SCAN single point with band energies, 2 runs (12 atoms, 24 k-points): 4 s (bands at 40 k-points) and 37 s (bands at 79 k-points) on 16 vCPUs.", "r²SCAN single point with band energies (12 atoms, 24 k-points, bands at 15 k-points): 13 s on 4 vCPUs (Intel Xeon).", "r²SCAN+SOC single point with band energies (12 atoms, 24 k-points, with a search for the band edges over many further k-points): 7 s on 16 vCPUs (AMD EPYC).", "Together these used 16 vCPU-minutes."]}}